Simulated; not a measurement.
{"formula": "Mg2Sn", "space_group": "Fm-3m", "property": "the elastic constants, and the bulk, shear and Young's moduli", "method": {"name": "small strains, starting from the crystal as relaxed in PBE", "program": "our DFT code", "run_in": "PBE", "as_run": ["Our DFT code strained the relaxed crystal, in PBE."], "in_general": "The cell is strained slightly along each independent direction, its atoms are relaxed, and the elastic constants are read from the stresses, in the ground state's own method and magnetic order. The moduli are Hill's means for a dense polycrystal at 0 K. They say how a perfect crystal gives at first, and nothing of when it yields or breaks. Our DFT code, VASP or ABINIT gives the forces and stresses, and our own scripts fit the constants to them. Outside our DFT code they also relax the atoms, and they correct VASP's stress for its cutoff."}, "notes": ["Our DFT code strained the relaxed crystal, in PBE."], "structure": {"cell": {"a": 6.816}, "sites": [["Mg", "8c", 0.25, 0.25, 0.25], ["Sn", "4a", 0, 0, 0]], "relaxed_in": "PBE", "starting_structure": "a measured one from the Crystallography Open Database"}, "values": {"bulk_modulus_in_GPa": 41, "shear_modulus_in_GPa": 28, "Young's_modulus_in_GPa": 68}, "notes_on_the_results": {"notes": ["Elastic constants in GPa (atoms relaxed under strains of about 2%): C₁₁ = 71.9, C₁₂ = 25.2, C₄₄ = 31.4.", "A polycrystal, by Hill's mean: bulk modulus 40.8 GPa, shear modulus 27.9 GPa, Young's modulus 68.2 GPa, Poisson's ratio 0.22."]}, "run_times": {"this_calculation": ["Our DFT code, PBE relaxation in a fixed cell for the elastic constants, 2 runs (3 atoms, 15×15×15 k-mesh, 3 steps): 5 s each on 16 vCPUs (AMD EPYC)."]}}